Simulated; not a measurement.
{"formula": "C18H20MnN4O8", "space_group": "P-1", "property": "magnetic ground state among collinear orders", "method": {"name": "r²SCAN+rVV10", "program": "dft", "known_error": "On insulators without a U in our tests, it told rightly whether a magnet has a net moment or is an antiferromagnet in 124 of 135, missed measured ordered moments by 0.4 μB on average, and gave an order to 9 of 22 that really have none. Its competing phases and elements may have used any of our builds. Put on one zero, their energies agreed within 0.13 meV per atom in nine of ten, but about one magnetic run in fifty ended in another state."}, "notes": ["The moments are spins alone, and a site's is that within a sphere whose radius is about 0.4 of its atom's shortest bond.", "Without a U, the gap in r²SCAN+rVV10 of a compound with moments on an open d shell can be several times too narrow."], "caution": "Some of these results are doubtful; see the notes after them.", "values": {"magnetic_order": "ferromagnetic", "kind_of_order_is_decided_in_this_method": false, "net_moment_μB_per_formula_unit": 5.0, "magnetisation_T": 0.13, "site_moments_μB": {"Mn": 4.15}, "list_of_orders": [{"order": "spins opposed in all of the Mn–Mn pairs at 5.22 Å, all at 9.67 Å and none at 10.23 Å", "energy_meV_per_magnetic_atom": -0.2}, {"order": "spins opposed in all of the Mn–Mn pairs at 5.22 Å, none at 9.67 Å and all at 10.23 Å", "energy_meV_per_magnetic_atom": -0.1}, {"order": "spins opposed in all of the Mn–Mn pairs at 5.22 Å, none at 9.67 Å and none at 10.23 Å", "energy_meV_per_magnetic_atom": -0.1}, {"order": "spins opposed in all of the Mn–Mn pairs at 5.22 Å, all at 9.67 Å and all at 10.23 Å", "energy_meV_per_magnetic_atom": -0.1}, {"order": "parallel spins", "energy_meV_per_magnetic_atom": 0}]}, "structure": {"cell": {"a": 5.222, "b": 9.667, "c": 10.227, "alpha": 68.86, "beta": 75.5, "gamma": 80.28}, "sites": [["N", "2i", 0.2558, 0.7899, 0.0501], ["N", "2i", 0.2693, 0.688, 0.6907], ["H", "2i", 0.0507, 0.2663, 0.1595], ["H", "2i", 0.0948, 0.4008, 0.2322], ["H", "2i", 0.1928, 0.4109, 0.913], ["H", "2i", 0.1662, 0.5816, 0.5708], ["H", "2i", 0.2492, 0.0282, 0.1772], ["H", "2i", 0.2422, 0.0899, 0.4009], ["H", "2i", 0.2808, 0.5464, 0.9695], ["H", "2i", 0.439, 0.1237, 0.0326], ["H", "2i", 0.3859, 0.797, 0.8039], ["H", "2i", 0.5141, 0.6932, 0.3554], ["Mn", "1a", 0, 0, 0], ["C", "2i", 0.0423, 0.637, 0.8096], ["C", "2i", 0.1208, 0.5134, 0.9382], ["C", "2i", 0.1489, 0.1052, 0.67], ["C", "2i", 0.232, 0.6924, 0.1635], ["C", "2i", 0.3046, 0.6535, 0.5706], ["C", "2i", 0.3381, 0.19, 0.5385], ["C", "2i", 0.3682, 0.1631, 0.41], ["C", "2i", 0.4308, 0.7761, 0.7028], ["C", "2i", 0.499, 0.7146, 0.4538], ["O", "2i", 0.0541, 0.9326, 0.3469], ["O", "2i", 0.2242, 0.0757, 0.7864], ["O", "2i", 0.2073, 0.5936, 0.2771], ["O", "2i", 0.2569, 0.0953, 0.078]], "relaxed_in": "r²SCAN+rVV10", "starting_structure": "a measured one from the Crystallography Open Database"}, "ground_state": {"method": "r²SCAN+rVV10", "program": "dft", "energy_above_hull_meV_per_atom": 185}, "notes_on_the_results": {"notes": ["By their coarse meshes of k-points, the list's energies can be several meV off.", "The lowest orders that were compared lie within 1 meV per magnetic atom of each other, so in this method the crystal would order only below about 10 K, if at all, unless other pairs of spins couple more strongly.", "Its volume ends 7% smaller than in the measured structure from which it began. The calculation leaves out thermal and zero-point expansion.", "The magnetic order is undecided, since the lowest states are too close to rank with confidence. One of them has opposed spins and no net moment, and the values are for another.", "No state is clearly lower than this one, of those found from 12 collinear starts. The list's distances and energies, per Mn, are from rougher runs with fewer k-points, on the structure relaxed from parallel spins. With the full k-points, and relaxed only where that promised a gain, the best other state lies 0.2 meV per Mn lower. That is so slight that parallel spins are shown by convention. The list leaves out further states, from −0.1 up.", "Holding a net 1 μB per Mn in place of 5 costs 2.0 eV with no atom moved, so that wasn't relaxed. Holding a net 3 μB per Mn in place of 5 costs 1.5 eV with no atom moved, so that wasn't relaxed."]}}